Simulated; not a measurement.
{"formula": "Be2Ge2As3P", "space_group": "C2", "property": "refractive index and optical absorption", "method": {"name": "r²SCAN by independent particles, moved to HSE06's gap, without excitons, local fields, phonons or spin–orbit coupling", "program": "dft", "known_error": "In our tests on 54 crystals with direct gaps over 1.2 eV, it missed the refractive index measured below the gap by 3% on average, while Abbe numbers were about a quarter too high, and absorption near the edge was often only half the measured."}, "notes": ["The onsets share the error of HSE06's gap. In our tests on 150 semiconductors to which it gave 1 to 4 eV, HSE06 missed the measured gap by 0.3 eV on average, and was up to about 1 eV too narrow in ionic ones.", "Coordinates of k are in the reciprocal axes of the conventional cell."], "caution": "Some of these results are doubtful; see the notes after them.", "structure": {"cell": {"a": 11.985, "b": 5.35, "c": 5.342, "beta": 116.46}, "sites": [["Be", "4c", 0.1216, 0, 0.863], ["Ge", "4c", 0.1236, 0.4865, 0.379], ["As", "2a", 0, 0.7696, 0], ["As", "4c", 0.2501, 0.2428, 0.2199], ["P", "2b", 0, 0.2192, 0.5]], "relaxed_in": "r²SCAN", "starting_structure": "a calculated one from the Open Quantum Materials Database"}, "values": {"refractive_index_at_long_wavelengths": 3.21, "electronic_permittivity": 10.3, "refractive_index_at_589_nm": 3.67, "refractive_index_at_589_nm_by_polarisation": {"at 55° from a": 3.59, "along b": 3.69, "at 28° from c": 3.73}, "birefringence_at_long_wavelengths": 0.07, "birefringence_at_589_nm": 0.132, "abbe_number": null, "onset_of_direct_absorption_at_1_per_μm_eV": 2.48, "onset_above_band_gap_eV": 1.16, "onset_of_direct_absorption_at_10_per_μm_eV": 2.66, "direct_absorption_at_589_nm_per_μm": 0.047, "efficiency_of_an_ideal_solar_cell_0.5_μm_thick_by_direct_absorption_percent": 6.9}, "ground_state": {"method": "r²SCAN", "program": "dft", "energy_above_hull_meV_per_atom": 3, "magnetic_order": "none"}, "notes_on_the_results": {"notes": ["Every transition is moved up by 0.34 eV, which makes the least direct gap 1.70 eV, as in HSE06. The band gap in HSE06 is 1.33 eV, and without phonons nothing is absorbed between the two.", "The transition across r²SCAN's least direct gap, at a point near k = (0.08, 0, 0.02), is forbidden or nearly so: its Kane energy 2|p|²/m is under 0.01 eV. The first transition at that point whose mean Kane energy is 1 eV or more lies 0.87 eV higher.", "Direct absorption that is under 1 per μm, but can still matter in a thick piece, begins at the least direct gap of 1.70 eV.", "Some polarisation reaches 1 per μm at 2.45 eV, and at 2.58 eV all of them do, a spread of 0.13 eV.", "Up to 9 eV, the mean ε₂, smoothed, has peaks of 11 at 3.1 eV and 20 at 4.9 eV.", "Light of 589 nm lies above the direct gap, so the index there is the real part of a complex one, which we haven't tested and which can change fast with the wavelength. The mean index rises by 0.6878 from 656 to 486 nm, for an Abbe number of 3.9, which doesn't count, since the crystal absorbs at or near those wavelengths.", "Sunlight (AM1.5G) offers 35.3 mA/cm² above the band gap of 1.33 eV, of which a film 500 nm thick on a mirror, with no reflection at its front, absorbs 7.6. With only the radiative loss of a perfect absorber with that gap, a film's efficiency would be 6.9%. That counts only direct absorption. With so indirect a gap a real film also absorbs with a phonon's help, as silicon does, and could be far more efficient.", "Spin–orbit coupling, which is left out, narrows the band gap by 0.08 eV, and may move the onsets by as much.", "The remaining notes are on the crystal's structure and ground state.", "At its size, the gap in r²SCAN is typically 20 to 40% too narrow, by our tests, and can be under half the real one."]}, "run_times": {"this_property": ["HSE06 single point with band energies (8 atoms, 5×5×5 k-mesh, bands at 3 k-points): 2.5 min on 16 vCPUs (Intel Xeon).", "r²SCAN single point with independent-particle optics, 2 runs (8 atoms, 200 k-points): 33 s (1 k-point for the optics, 12 empty bands) and 14 min (31 empty bands) on 4 vCPUs (Intel Xeon).", "Together these used 98 vCPU-minutes."]}}